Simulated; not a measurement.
{"formula": "Ca3GaSi3", "space_group": "Imm2", "property": "plasma frequency and Fermi velocity", "method": {"name": "r²SCAN", "program": "The DFT code and BoltzTraP2 26.3.1", "known_error": "In our tests on 28 metals, its plasma frequencies missed the measured ones by 13% in the median and were mostly too high, most of all in the magnets Fe and FeSn, at 1.7 and 2.6 times the measured."}, "notes": ["BoltzTraP2 interpolated the bands from 214 irreducible k-points. The sums over the Fermi surface are at 300 K, without spin–orbit coupling. The plasma frequency is Drude's, unscreened. All electrons are taken to have one mean free path λ, which isn't calculated. Correlations that make electrons heavier are left out."], "structure": {"cell": {"a": 3.975, "b": 4.49, "c": 17.943}, "sites": [["Ca", "2a", 0, 0, 0], ["Ca", "2a", 0, 0, 0.3681], ["Ca", "2b", 0, 0.5, 0.6802], ["Ga", "2b", 0, 0.5, 0.2499], ["Si", "2a", 0, 0, 0.5405], ["Si", "2a", 0, 0, 0.8259], ["Si", "2b", 0, 0.5, 0.1161]], "relaxed_in": "r²SCAN", "starting_structure": "a calculated one from the Alexandria database"}, "values": {"plasma_frequency_eV": 2.91, "rms_fermi_velocity_1e5_m_per_s": 4.37, "resistivity_times_mean_free_path_1e-16_ohm_m2": 27.9, "lowest_plasma_frequency_eV": 1.64, "highest_plasma_frequency_eV": 3.98, "resistivity_times_mean_free_path_along_best_axis_1e-16_ohm_m2": 15.4, "resistivity_times_mean_free_path_along_worst_axis_1e-16_ohm_m2": 79.3}, "ground_state": {"method": "r²SCAN", "program": "dft", "energy_above_hull_meV_per_atom": 15, "magnetic_order": "none"}, "notes_on_the_results": {"notes": ["The plasma frequency is 3.98 eV along a, 2.63 along b and 1.64 along c, with a root mean square of 2.91. On their own k-mesh, these sums have 0.39 states per eV and atom at the Fermi level.", "The resistivity times λ is 15.4 × 10⁻¹⁶ Ω m² along a, 33.3 along b and 79.3 along c, with a harmonic mean of 27.9."]}, "run_times": {"this_property": ["r²SCAN single point with band energies (7 atoms, 320 k-points, bands at 98 k-points): 19 s on 4 vCPUs (AMD EPYC).", "r²SCAN single point with band energies, 2 runs (7 atoms, 320 k-points): 12 s (bands at 214 k-points) and 14 s (bands at 320 k-points) on 16 vCPUs (AMD EPYC).", "BoltzTraP2, band interpolation and Boltzmann transport, 2 runs (7 atoms, 4 bands): 5 s (98 irreducible k-points) and 5 s (214 irreducible k-points) on 4 vCPUs (AMD EPYC).", "Together these used 8.9 vCPU-minutes."]}}